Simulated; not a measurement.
{"material": "amorphous SiO₂/largely crystalline HfO₂ with an oxide layer of 75% Gd and 25% Sr", "family": "dipole layers between amorphous silica and largely crystalline hafnia", "design": {"dopant": "Sr", "codopant": "Gd", "share": 75}, "added_cations_1e14_per_cm2": {"Gd": 5.44, "Sr": 1.81}, "method": "Learned potentials made this structure. NEP89 quenched the two films, and PET-MAD relaxed them, and then, with every mass set to 25 u, melted the middle of the stack at 5000 K, held it at 3200 K for 4.5 ps, cooled it to 1400 K in 9 ps and then to 100 K, and relaxed it. r²SCAN in VASP at 420 eV (PAW, Γ point, dipole correction) then relaxed it for up to 12 steps, towards 0.12 eV/Å. Atoms tagged 0 stayed where the potentials put them, and those tagged 2 moved as one body. A threshold shift is the vacuum step of a blank, which is the same stack with a layer of HfO₂, less this stack's. The learned potential is poor for open 4f shells, so it melted Y in place of Gd, and only the DFT relaxation tells the two apart. There Gd is trivalent, with its 4f electrons held in the core, so their levels are left out of the gap. Our DFT code has no PAW file of Eu, Gd or Yb with 4f in the core, so VASP calculated these cells. The undoped ones are our DFT code's.", "check_against_measurements": "This method missed its check: for six elements, differences between mean shifts were 0.32 V off, where 0.25 was allowed and predicting no change gives 0.44. That supports a large change's direction, and not its size. The other quantities are unchecked. Measured with Gd alone, in other stacks: about −0.35 V from a cap of unknown dose, though +0.11 V without the gate's silicon overlayer (Caraveo-Frescas et al., Applied Physics Letters, 2012). Measured with Sr alone, in other stacks: the most negative of five caps of unknown dose (Kirsch et al., Applied Physics Letters, 2008), whose shifts were 0.25 to 0.6 V in size (Sivasubramani et al., VLSI Symposium 2007).", "limits": "There is no silicon channel, gate metal or fixed charge, and the layer was put at the interface by hand. The potentials have no explicit long-range electrostatics. PET-MAD's energies favour large dipoles more than r²SCAN's do, so it probably exaggerates differences between layers. The slab's free faces can set its gap. The melt's height is fixed by an assumed volume for each oxide, which the added thickness mostly repeats.", "note": "This is one small glass. Its step scatters from glass to glass by 0.6 to 1.2 V, depending on the layer, so only the mean of many is a prediction. A state's shares are of its weight inside VASP's PAW spheres, and another division would give other shares.", "zero_of_the_shifts": "The blank only adds HfO₂ to HfO₂, which should shift nothing, yet its vacuum step lies 0.26 ± 0.05 V from that of the stack with no layer, for an unknown cause. So the zero of these shifts is unsure by about that much, and those from the blank were mostly more negative than the measured ones.", "threshold_shift_of_all_cells_V": {"mean": -0.618, "standard_error": 0.074, "cells": 128, "mean_from_the_stack_with_no_layer": -0.353}, "r2SCAN": {"vacuum_step_hafnia_less_silica_eV": -1.677, "slab_gap_eV": 3.739, "highest_filled_state_shares": {"O": 0.95, "Si": 0.0, "Hf": 0.01, "Gd": 0.04, "Sr": 0.0}, "lowest_empty_state_shares": {"O": 0.13, "Si": 0.0, "Hf": 0.87, "Gd": 0.0, "Sr": 0.0}, "threshold_shift_V": -0.164, "largest_force_left_eV_per_angstrom": 0.101, "dopants": {"Gd": {"effective_coordination_number": 5.24, "oxygen_bond_angstrom": 2.287, "share_of_its_oxygens_on_Si": 0.44, "share_of_its_oxygens_on_Hf": 0.52}, "Sr": {"effective_coordination_number": 5.73, "oxygen_bond_angstrom": 2.584, "share_of_its_oxygens_on_Si": 0.71, "share_of_its_oxygens_on_Hf": 0.29}}, "Si_O_Si_bridges": 43, "oxygens_on_one_Si": 10, "O_O_bonds": 0}, "structure_from_the_learned_potentials": {"cell_angstrom": [10.5, 10.5, 29.0], "elements": "O Si O Si O O Si Si O Si O Si O O O O Si O O O O Si Si O O O Si O O O O O Si O O O O Si O O O O Si O O Si Si Si O O O Si O O Si O O O O O O Si Si O O O O O Si Si Si Si O Hf O O Hf O O O Hf Hf O O O Hf O Hf O Hf O O Hf O O O O Hf O O O O O Hf Hf O O Hf Hf O O Hf Hf O Hf O O Hf O O O O O O O O Hf O Hf O Hf O O O O O O Hf O O O Hf Hf Hf Gd Gd O Gd Gd O O O O O O O Sr Gd O O Gd Sr O", "tags": "0011100001111100010101111001100101010111011010111111001101100000000000111122222221121211112122221211111121212222222221211112222111221212111121111111111111111111111", "positions_angstrom": [[10.264, 2.8, 5.356], [2.263, 7.018, 6.901], [4.819, 5.154, 12.855], [7.868, 0.538, 12.239], [3.478, 7.516, 10.998], [3.798, 2.827, 8.146], [10.419, 5.594, 7.396], [8.931, 3.667, 5.865], [3.517, 6.931, 5.898], [5.712, 6.476, 13.301], [4.404, 3.815, 10.611], [4.02, 2.476, 9.722], [7.995, 4.363, 11.576], [5.224, 9.382, 10.618], [2.628, 7.058, 8.481], [5.298, 7.05, 7.722], [6.586, 6.3, 8.314], [0.449, 0.276, 10.934], [7.691, 7.498, 8.379], [8.912, 6.621, 10.506], [1.378, 5.684, 6.718], [9.452, 9.619, 14.35], [4.27, 8.728, 11.724], [9.089, 2.586, 9.852], [2.764, 1.786, 10.392], [4.754, 1.205, 6.204], [3.985, 2.627, 6.541], [7.367, 0.221, 10.691], [3.689, 7.489, 15.99], [5.816, 10.239, 8.175], [1.142, 0.468, 5.987], [6.246, 6.193, 14.775], [9.658, 3.0, 8.427], [3.395, 9.867, 12.504], [2.437, 2.69, 5.993], [0.068, 3.805, 11.73], [10.167, 6.987, 8.173], [7.591, 5.842, 11.026], [2.491, 3.845, 12.407], [6.674, 0.741, 13.301], [7.506, 3.908, 5.079], [1.148, 8.286, 10.394], [5.981, 0.083, 9.801], [3.308, 9.922, 7.297], [0.593, 9.536, 14.339], [5.055, 7.336, 6.134], [0.395, 9.639, 9.844], [9.066, 7.584, 9.195], [6.515, 5.716, 9.819], [8.641, 2.021, 12.325], [9.377, 9.103, 9.558], [1.273, 4.897, 12.009], [1.452, 8.335, 6.393], [1.031, 9.946, 8.393], [2.213, 7.136, 10.054], [5.334, 1.541, 9.901], [5.306, 8.948, 5.911], [1.632, 5.734, 10.668], [6.947, 6.615, 12.261], [5.923, 6.235, 5.269], [10.247, 4.506, 8.579], [1.723, 9.815, 6.972], [6.281, 4.722, 5.84], [6.855, 5.044, 7.33], [4.933, 3.802, 5.912], [8.547, 2.899, 7.248], [9.44, 5.187, 6.175], [0.447, 2.175, 7.842], [0.943, 2.064, 6.272], [4.836, 10.209, 6.869], [4.133, 3.803, 12.211], [9.112, 3.2, 11.342], [5.574, 7.343, 17.963], [0.84, 3.919, 18.229], [0.53, 6.432, 23.858], [0.525, 8.874, 23.919], [9.279, 2.486, 23.496], [2.275, 6.482, 21.899], [4.025, 6.431, 23.856], [2.276, 1.234, 21.915], [2.276, 7.728, 23.488], [4.106, 2.97, 17.183], [9.335, 0.752, 18.303], [9.276, 9.206, 22.106], [8.26, 9.054, 17.627], [5.778, 2.486, 23.497], [5.564, 10.474, 18.152], [5.639, 1.058, 19.751], [0.808, 2.369, 19.601], [3.968, 6.138, 17.34], [5.773, 6.486, 21.898], [3.134, 10.044, 15.512], [0.529, 5.069, 22.381], [2.276, 3.952, 22.1], [7.527, 8.874, 23.921], [0.527, 3.631, 23.915], [7.694, 0.066, 20.301], [9.276, 7.73, 23.489], [2.088, 2.608, 17.136], [4.088, 5.995, 20.127], [9.325, 3.835, 18.956], [5.067, 1.908, 15.875], [3.967, 10.445, 20.362], [9.184, 6.144, 19.645], [4.027, 10.321, 22.397], [0.431, 10.388, 20.272], [9.279, 6.482, 21.902], [2.236, 0.866, 19.637], [7.528, 10.322, 22.399], [5.778, 3.957, 22.102], [7.528, 1.189, 23.874], [2.277, 2.484, 23.497], [0.527, 10.321, 22.398], [9.28, 3.952, 22.098], [7.53, 5.068, 22.378], [0.53, 1.187, 23.874], [4.025, 8.872, 23.917], [9.248, 1.892, 19.846], [4.028, 1.186, 23.872], [9.247, 0.385, 15.395], [3.065, 7.873, 18.47], [0.182, 4.31, 16.469], [2.425, 10.447, 17.927], [5.778, 9.21, 22.11], [7.53, 3.631, 23.912], [5.777, 1.238, 21.915], [5.776, 7.728, 23.488], [4.561, 2.512, 13.054], [9.118, 9.306, 19.339], [0.009, 7.691, 19.372], [4.026, 5.068, 22.38], [2.276, 9.207, 22.106], [7.347, 5.16, 20.232], [9.278, 1.233, 21.916], [0.556, 5.294, 20.187], [7.525, 6.434, 23.852], [5.422, 4.537, 17.86], [4.091, 9.264, 17.128], [4.054, 2.222, 19.123], [8.725, 8.295, 14.871], [4.026, 3.629, 23.913], [7.444, 4.013, 17.988], [2.104, 6.755, 19.769], [6.05, 6.644, 19.798], [7.264, 7.62, 16.245], [1.167, 0.557, 15.945], [7.187, 2.401, 19.282], [1.889, 1.157, 12.188], [4.79, 0.366, 14.295], [4.886, 7.898, 13.042], [7.809, 7.737, 19.982], [1.138, 5.685, 13.401], [8.913, 9.96, 12.825], [1.561, 1.915, 14.317], [5.868, 9.498, 15.825], [2.276, 5.368, 18.287], [6.67, 3.274, 14.217], [7.516, 0.519, 16.783], [3.534, 4.579, 16.015], [8.155, 5.961, 17.844], [1.649, 3.975, 14.974], [2.27, 7.924, 14.084], [7.591, 2.876, 16.456]]}, "structure_after_r2SCAN": {"cell_angstrom": [10.5, 10.5, 29.0], "elements": "O Si O Si O O Si Si O Si O Si O O O O Si O O O O Si Si O O O Si O O O O O Si O O O O Si O O O O Si O O Si Si Si O O O Si O O Si O O O O O O Si Si O O O O O Si Si Si Si O Hf O O Hf O O O Hf Hf O O O Hf O Hf O Hf O O Hf O O O O Hf O O O O O Hf Hf O O Hf Hf O O Hf Hf O Hf O O Hf O O O O O O O O Hf O Hf O Hf O O O O O O Hf O O O Hf Hf Hf Gd Gd O Gd Gd O O O O O O O Sr Gd O O Gd Sr O", "tags": "0011100001111100010101111001100101010111011010111111001101100000000000111122222221121211112122221211111121212222222221211112222111221212111121111111111111111111111", "positions_angstrom": [[10.264, 2.8, 5.356], [2.263, 7.018, 6.901], [4.762, 5.167, 12.732], [7.78, 0.568, 12.153], [3.419, 7.457, 10.987], [3.798, 2.827, 8.146], [10.419, 5.594, 7.396], [8.931, 3.667, 5.865], [3.517, 6.931, 5.898], [5.628, 6.465, 13.236], [4.329, 3.815, 10.553], [3.865, 2.474, 9.719], [7.928, 4.34, 11.56], [5.276, 9.253, 10.566], [2.628, 7.058, 8.481], [5.298, 7.05, 7.722], [6.586, 6.3, 8.314], [0.301, 0.304, 10.88], [7.691, 7.498, 8.379], [8.902, 6.596, 10.504], [1.378, 5.684, 6.718], [9.316, 9.562, 14.151], [4.242, 8.685, 11.646], [9.03, 2.586, 9.823], [2.513, 1.955, 10.355], [4.754, 1.205, 6.204], [3.985, 2.627, 6.541], [7.288, 0.332, 10.602], [3.482, 7.517, 15.74], [5.816, 10.239, 8.175], [1.142, 0.468, 5.987], [6.092, 6.117, 14.716], [9.658, 3.0, 8.427], [3.338, 9.858, 12.326], [2.437, 2.69, 5.993], [-0.003, 3.814, 11.678], [10.167, 6.987, 8.173], [7.566, 5.843, 11.026], [2.393, 3.991, 12.372], [6.599, 0.832, 13.213], [7.506, 3.908, 5.079], [1.129, 8.323, 10.394], [5.897, 0.058, 9.787], [3.308, 9.922, 7.297], [0.456, 9.623, 14.067], [5.055, 7.336, 6.134], [0.34, 9.65, 9.815], [9.06, 7.567, 9.193], [6.491, 5.724, 9.82], [8.628, 2.004, 12.299], [9.34, 9.092, 9.53], [1.15, 4.959, 11.898], [1.452, 8.335, 6.393], [1.031, 9.946, 8.393], [2.158, 7.144, 10.021], [5.041, 1.39, 9.989], [5.306, 8.948, 5.911], [1.521, 5.742, 10.54], [6.925, 6.602, 12.268], [5.923, 6.235, 5.269], [10.247, 4.506, 8.579], [1.723, 9.815, 6.972], [6.281, 4.722, 5.84], [6.855, 5.044, 7.33], [4.933, 3.802, 5.912], [8.547, 2.899, 7.248], [9.44, 5.187, 6.175], [0.447, 2.175, 7.842], [0.943, 2.064, 6.272], [4.836, 10.209, 6.869], [4.006, 3.843, 12.138], [9.058, 3.187, 11.309], [5.309, 7.404, 17.712], [0.586, 3.986, 18.039], [0.268, 6.481, 23.543], [0.263, 8.922, 23.605], [9.017, 2.535, 23.182], [2.014, 6.53, 21.584], [3.763, 6.48, 23.541], [2.015, 1.282, 21.6], [2.014, 7.776, 23.173], [3.871, 3.033, 16.964], [9.158, 0.803, 18.04], [9.014, 9.255, 21.791], [8.06, 9.134, 17.41], [5.517, 2.534, 23.182], [5.304, 10.438, 17.933], [5.387, 1.078, 19.464], [0.527, 2.418, 19.379], [3.746, 6.169, 17.08], [5.511, 6.534, 21.584], [2.93, 10.087, 15.299], [0.267, 5.117, 22.066], [2.015, 4.0, 21.785], [7.266, 8.923, 23.606], [0.265, 3.679, 23.601], [7.438, 0.122, 20.007], [9.014, 7.778, 23.175], [1.833, 2.693, 16.957], [3.836, 6.046, 19.824], [9.046, 3.875, 18.714], [4.935, 1.934, 15.796], [3.701, 10.504, 20.078], [8.927, 6.196, 19.368], [3.765, 10.369, 22.082], [0.199, 10.409, 19.988], [9.018, 6.53, 21.588], [1.996, 0.948, 19.367], [7.266, 10.37, 22.085], [5.516, 4.005, 21.787], [7.266, 1.237, 23.559], [2.015, 2.532, 23.183], [0.265, 10.369, 22.083], [9.019, 4.0, 21.783], [7.268, 5.117, 22.064], [0.268, 1.235, 23.559], [3.763, 8.921, 23.603], [8.986, 1.946, 19.554], [3.766, 1.235, 23.558], [9.044, 0.313, 15.194], [2.804, 7.918, 18.187], [-0.112, 4.457, 16.327], [2.206, 10.486, 17.703], [5.516, 9.259, 21.795], [7.268, 3.68, 23.597], [5.516, 1.286, 21.6], [5.514, 7.777, 23.173], [4.39, 2.534, 12.976], [8.898, 9.353, 19.109], [-0.251, 7.722, 19.077], [3.765, 5.116, 22.066], [2.014, 9.255, 21.792], [7.096, 5.194, 19.95], [9.016, 1.281, 21.602], [0.305, 5.337, 19.89], [7.263, 6.482, 23.537], [5.192, 4.572, 17.611], [3.865, 9.276, 16.896], [3.811, 2.262, 18.87], [8.706, 8.184, 14.679], [3.764, 3.678, 23.599], [7.212, 4.062, 17.697], [1.857, 6.8, 19.466], [5.813, 6.683, 19.508], [7.12, 7.663, 16.043], [0.911, 0.592, 15.791], [6.911, 2.383, 18.87], [1.755, 1.122, 12.162], [4.646, 0.421, 14.13], [4.844, 7.899, 12.98], [7.559, 7.779, 19.715], [0.923, 5.804, 13.24], [8.717, 9.869, 12.65], [1.318, 2.002, 14.196], [5.681, 9.526, 15.605], [2.039, 5.418, 18.015], [6.614, 3.342, 13.97], [7.274, 0.621, 16.556], [3.314, 4.617, 15.78], [7.879, 6.017, 17.61], [1.367, 4.075, 14.816], [2.092, 7.967, 13.841], [7.492, 2.982, 16.159]]}, "run_times": ["melt and quench of 2 cells with the learned potential PET-MAD, 64 runs (163 atoms): 2,127 to 6,183 s each on 4 vCPUs (AMD EPYC, Intel Xeon).", "r²SCAN relaxation in VASP, 128 runs (163 atoms): 764 to 6,133 s each on 16 vCPUs (AMD EPYC, Intel Xeon).", "HSE06 single point in VASP, 4 runs (163 atoms): 1,410 to 1,821 s each on 16 vCPUs (AMD EPYC, Intel Xeon)."]}